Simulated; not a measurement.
{"conductor": "WC (WC type)", "space_group": "P-6m2 (187)", "shape": "a free-standing (0001) film with both faces ending in W", "atoms_in_the_bare_cut's_repeat": "W5C4", "cover_on_the_upper_face": "Cl", "nominal_thickness_nm_at_r²SCAN's_lattice": 1.28, "series": ["The (0001) films of WC (WC type) with both faces ending in W, with Cl on the upper face", "Covers on the 1.28 nm (0001) film of WC (WC type) with both faces ending in W"], "about": "The ballistic conductance counts the channels that are open along the current, with the atoms at rest. It's the most that this perfect periodic structure could pass, with ideal contacts, and isn't a resistivity: a real line conducts far less once it's longer than a mean free path, and roughness can scatter its surface's states most.", "method": "Plane-wave PAW DFT in VASP, in r²SCAN, PBEsol, RPBE and PBEsol+SOC, at 450 eV, with the datasets C, Cl and W_sv, about 13 Å of vacuum and no dipole correction. The structure is r²SCAN's, and in PBEsol and RPBE it's scaled evenly to that method's own bulk volume, without being relaxed again. PBEsol+SOC adds spin–orbit coupling to PBEsol's converged potential, without further self-consistency. The self-consistent run, which gives the work function, has a Gaussian smearing of 0.06 eV, and k-points that span 60 Å or more. In its fixed potential we took the bands and their slopes at 690 k-points in r²SCAN, on a mesh that is 2 times as fine near the Fermi level. Our own script then continued each level linearly across its cell of that mesh, found the chemical potential at 300 K, and averaged the number of open channels over the electrons' energies. The bulk's values are calculated likewise, along the same direction. The nominal thickness is that of a layer that holds the conductor's atoms at the bulk's mean volume for an atom. The adsorption energy is over the bare film and half of a molecule of Cl2, at 0 K and with no zero-point energy, so a negative one binds. 1 fΩ m² is 10⁻¹⁵ Ω m², and one quantum is 77.5 µS.", "structure_found_by": "It's a flat cut through the crystal. It keeps r²SCAN's bulk lattice along its plane, in the shortest repeat. PBEsol relaxed all its atoms, both as cut and from a shaken start with no symmetry. The shaken one ended no lower, to within 5 meV, so r²SCAN then relaxed the other. Longer repeats and other packings weren't searched, so it needn't be the lowest form, and a real film might reconstruct or break up. One Cl atom in each 2 of those repeats was then set on the upper face at 6 places in turn, and the whole film was shaken and relaxed in PBEsol. Those ended up to 0.23 eV apart, and r²SCAN relaxed the lowest, in any symmetry that it nearly had and that cost it no energy. It did the same for the next that was over 0.02 eV higher, and this is the lower of the two. Other coverages, other orders and starts beneath the face weren't tried. The cover has one atom in every 2 repeats of the bare film, or 6.8 per nm². It's perfectly ordered, so it changes the bands but scatters nothing. Its atoms lie 2.9 Å apart, in rows that are 5.1 Å apart and run at 60° to [11-20] and 30° to [1-100]. r²SCAN's relaxation has 0.1 eV of smearing, and k-points that span 40 Å or more. With those it also tried a start with parallel moments and one with mixed signs. No moment of 0.1 μB stayed that lowers the cell by 3 meV, so the final runs start with no spin.", "tests": "Our sums gave free electrons' exact conductance within 1% in one, two and three dimensions, but they can miscount at a node or a small gap, usually upwards, unless the mesh there is very fine. Several metals' bulk conductances are within about 1% of those that a second code, our DFT code, gave by another method, and CoSi's and CuAl2's within 3%. A finer mesh moved most tested bulks' by at most about 1%. In seven films, of Cu, Ru, Mo, NiAl, MoP, CoSi and NbAs, a cutoff of 600 eV, 5 Å more vacuum, denser k-points or a finer mesh for the bands moved r²SCAN's conductance by at most 1.1%, its excess energy by 0.4% and its work function by 0.03 eV (0.7%). ", "lab_check": "The conductance hasn't been checked against measurements. The work functions missed our check, on 24 clean faces of ten elements, in films of 1.5 nm or more, against Derry, Kern and Worth's recommended values (as arXiv:1902.07811 quotes them). On average r²SCAN's were 0.28 eV (5.9%) off, PBEsol's 0.20 eV (4.2%) and RPBE's 0.41 eV (8.7%), mostly too low, where our mark was 5%. Their changes between faces were 38 to 43% off, against a mark of 35%, though about 89% had the right sign.", "results": {"r²SCAN": {"ballistic_conductance_along": {"[11-20]": {"in_quanta_of_2e2_over_h_per_nm_of_width": 5.53, "per_area_of_the_cross_section_per_fOhm_m2": 0.335, "the_bulk's_per_fOhm_m2": 0.264, "over_the_bulk's": 1.27, "over_the_bare_film's": 0.851, "quanta_with_the_chemical_potential_shifted_by_eV": {"-0.2": 5.36, "-0.1": 5.28, "+0.1": 5.39, "+0.2": 5.62}, "conductivity_over_the_bulk's_if_all_states_had_one_lifetime": 0.998}, "[1-100]": {"in_quanta_of_2e2_over_h_per_nm_of_width": 5.75, "per_area_of_the_cross_section_per_fOhm_m2": 0.348, "the_bulk's_per_fOhm_m2": 0.264, "over_the_bulk's": 1.32, "over_the_bare_film's": 0.885, "quanta_with_the_chemical_potential_shifted_by_eV": {"-0.2": 5.33, "-0.1": 5.33, "+0.1": 6.01, "+0.2": 6.02}, "conductivity_over_the_bulk's_if_all_states_had_one_lifetime": 1.06}}, "density_of_states_at_the_chemical_potential_per_eV_and_atom_of_the_conductor": 0.233, "the_bulk's_density_of_states": 0.135, "mean_of_the_two_faces'_work_functions_eV": 4.27, "adsorption_energy_eV_per_atom": -2.65}, "PBEsol": {"lengths_scaled_by": 0.9952, "ballistic_conductance_along": {"[11-20]": {"in_quanta_of_2e2_over_h_per_nm_of_width": 6.04, "per_area_of_the_cross_section_per_fOhm_m2": 0.368, "the_bulk's_per_fOhm_m2": 0.303, "over_the_bulk's": 1.21, "over_the_bare_film's": 0.864, "quanta_with_the_chemical_potential_shifted_by_eV": {"-0.2": 5.72, "-0.1": 5.93, "+0.1": 6.21, "+0.2": 6.7}, "conductivity_over_the_bulk's_if_all_states_had_one_lifetime": 0.993}, "[1-100]": {"in_quanta_of_2e2_over_h_per_nm_of_width": 6.3, "per_area_of_the_cross_section_per_fOhm_m2": 0.384, "the_bulk's_per_fOhm_m2": 0.303, "over_the_bulk's": 1.27, "over_the_bare_film's": 0.902, "quanta_with_the_chemical_potential_shifted_by_eV": {"-0.2": 5.71, "-0.1": 5.99, "+0.1": 6.65, "+0.2": 6.98}, "conductivity_over_the_bulk's_if_all_states_had_one_lifetime": 1.04}}, "density_of_states_at_the_chemical_potential_per_eV_and_atom_of_the_conductor": 0.248, "the_bulk's_density_of_states": 0.15, "mean_of_the_two_faces'_work_functions_eV": 4.26, "adsorption_energy_eV_per_atom": -2.69}, "RPBE": {"lengths_scaled_by": 1.0065, "ballistic_conductance_along": {"[11-20]": {"in_quanta_of_2e2_over_h_per_nm_of_width": 5.71, "per_area_of_the_cross_section_per_fOhm_m2": 0.344, "the_bulk's_per_fOhm_m2": 0.275, "over_the_bulk's": 1.25, "over_the_bare_film's": 0.857, "quanta_with_the_chemical_potential_shifted_by_eV": {"-0.2": 5.48, "-0.1": 5.52, "+0.1": 5.76, "+0.2": 6.32}, "conductivity_over_the_bulk's_if_all_states_had_one_lifetime": 0.998}, "[1-100]": {"in_quanta_of_2e2_over_h_per_nm_of_width": 5.98, "per_area_of_the_cross_section_per_fOhm_m2": 0.36, "the_bulk's_per_fOhm_m2": 0.275, "over_the_bulk's": 1.31, "over_the_bare_film's": 0.899, "quanta_with_the_chemical_potential_shifted_by_eV": {"-0.2": 5.45, "-0.1": 5.58, "+0.1": 6.27, "+0.2": 6.63}, "conductivity_over_the_bulk's_if_all_states_had_one_lifetime": 1.06}}, "density_of_states_at_the_chemical_potential_per_eV_and_atom_of_the_conductor": 0.261, "the_bulk's_density_of_states": 0.151, "mean_of_the_two_faces'_work_functions_eV": 4.11, "adsorption_energy_eV_per_atom": -2.09}, "PBEsol+SOC": {"lengths_scaled_by": 0.9952, "ballistic_conductance_along": {"[11-20]": {"in_quanta_of_2e2_over_h_per_nm_of_width": 6.24, "per_area_of_the_cross_section_per_fOhm_m2": 0.38, "the_bulk's_per_fOhm_m2": 0.298, "over_the_bulk's": 1.27, "over_the_bare_film's": 0.887, "quanta_with_the_chemical_potential_shifted_by_eV": {"-0.2": 5.8, "-0.1": 5.91, "+0.1": 6.35, "+0.2": 6.73}, "conductivity_over_the_bulk's_if_all_states_had_one_lifetime": 1.05}, "[1-100]": {"in_quanta_of_2e2_over_h_per_nm_of_width": 6.43, "per_area_of_the_cross_section_per_fOhm_m2": 0.391, "the_bulk's_per_fOhm_m2": 0.298, "over_the_bulk's": 1.31, "over_the_bare_film's": 0.912, "quanta_with_the_chemical_potential_shifted_by_eV": {"-0.2": 5.76, "-0.1": 5.94, "+0.1": 6.59, "+0.2": 6.85}, "conductivity_over_the_bulk's_if_all_states_had_one_lifetime": 1.06}}, "density_of_states_at_the_chemical_potential_per_eV_and_atom_of_the_conductor": 0.273, "the_bulk's_density_of_states": 0.156}}, "agreement_on_the_conductance_per_area": {"[11-20]": {"range_across_methods_as_percent_of_their_mean": 13, "it_is": "above the bulk's in every method"}, "[1-100]": {"range_across_methods_as_percent_of_their_mean": 12, "it_is": "above the bulk's in every method"}}, "inside_the_film": {"about": "In r²SCAN. The shares of the conductance along [11-20] weigh each state by its projections on the atoms' spheres, which favour d orbitals.", "layers": 9, "spacings_of_the_top_layers_in_the_bulk_and_here_A": [[1.42, 1.344], [1.42, 1.457], [1.42, 1.401]], "the_cover": {"atoms_per_nm2": 6.8, "height_over_the_conductor's_highest_atom_A": 1.78, "bonds_within_1.25_times_its_shortest_A": {"W": [2.48, 2.48, 2.49]}, "percent_of_the_conductance": 1.1}, "percent_of_the_conductance_by_layer_from_the_top": [["W2", 26.7], ["C2", 1.0], ["W2", 12.9], ["C2", 0.2], ["W2", 13.3], ["C2", 0.4], ["W2", 10.8], ["C2", 3.2], ["W2", 30.4]]}, "structure_in_r²SCAN": {"repeat_A": [[4.3746, 2.5256, 0.0], [-1.4582, 2.5256, 0.0]], "currents'_directions": {"[11-20]": [1.0, 0.0, 0.0], "[1-100]": [0.0, -1.0, 0.0]}, "atoms_A": [["W", -0.043, -0.017, 7.584], ["C", 1.415, 0.825, 8.941], ["W", -0.043, -0.017, 10.378], ["C", 1.416, 0.825, 11.801], ["W", -0.043, -0.017, 13.215], ["C", 1.416, 0.825, 14.658], ["W", -0.043, -0.017, 16.053], ["C", 1.406, 0.82, 17.525], ["W", -0.087, -0.042, 18.848], ["W", 1.415, 2.508, 7.584], ["C", 2.873, 3.35, 8.941], ["W", 1.415, 2.508, 10.378], ["C", 2.873, 3.35, 11.8], ["W", 1.415, 2.509, 13.217], ["C", 2.874, 3.351, 14.649], ["W", 1.416, 2.509, 16.056], ["C", 2.876, 3.352, 17.497], ["W", 1.464, 2.537, 18.862], ["Cl", 1.405, 0.819, 20.645]]}, "notes_on_the_results": {"doubts": ["Cl atoms this close in their rows probably repel one another, so they bind more weakly than in a sparser cover, and their overlap may be much of the change in conductance."]}, "run_times": ["r²SCAN relaxation of a bulk crystal, in VASP, 4 runs (1 to 2 atoms): 13 to 41 s each on 16 vCPUs (AMD EPYC, Intel Xeon).", "r²SCAN bands of a bulk crystal, in VASP (2 atoms): 1,062 s on 16 vCPUs (AMD EPYC).", "PBEsol relaxation of a bulk crystal, in VASP, 4 runs (1 to 2 atoms): 5 to 50 s each on 16 vCPUs (AMD EPYC, Intel Xeon).", "PBEsol bands of a bulk crystal, in VASP (2 atoms): 257 s on 16 vCPUs (AMD EPYC).", "RPBE relaxation of a bulk crystal, in VASP, 4 runs (1 to 2 atoms): 10 to 38 s each on 16 vCPUs (AMD EPYC, Intel Xeon).", "RPBE bands of a bulk crystal, in VASP (2 atoms): 310 s on 16 vCPUs (AMD EPYC).", "PBEsol bands with spin–orbit coupling of a bulk crystal, in VASP (2 atoms): 1,563 s on 16 vCPUs (AMD EPYC).", "PBEsol relaxation of a film, in VASP, 10 runs (9 to 19 atoms): 82 to 2,271 s each on 16 vCPUs (AMD EPYC, Intel Xeon).", "r²SCAN relaxation of a film, in VASP, 3 runs (9 to 19 atoms): 283 to 1,536 s each on 16 vCPUs (AMD EPYC).", "r²SCAN single point of a film, in VASP, 7 runs (9 to 19 atoms): 156 to 1,694 s each on 16 vCPUs (AMD EPYC, Intel Xeon).", "r²SCAN bands of a film, in VASP, 2 runs (9 to 19 atoms): 975 to 7,636 s each on 16 vCPUs (Intel Xeon).", "r²SCAN single point of a bulk crystal, in VASP, 2 runs (1 to 2 atoms): 15 to 33 s each on 16 vCPUs (AMD EPYC, Intel Xeon).", "PBEsol bands of a film, in VASP, 2 runs (9 to 19 atoms): 546 to 3,444 s each on 16 vCPUs (AMD EPYC, Intel Xeon).", "PBEsol single point of a bulk crystal, in VASP, 2 runs (1 to 2 atoms): 16 to 19 s each on 16 vCPUs (AMD EPYC, Intel Xeon).", "RPBE bands of a film, in VASP, 2 runs (9 to 19 atoms): 549 to 4,501 s each on 16 vCPUs (Intel Xeon).", "RPBE single point of a bulk crystal, in VASP, 2 runs (1 to 2 atoms): 11 to 18 s each on 16 vCPUs (AMD EPYC, Intel Xeon).", "PBEsol bands with spin–orbit coupling of a film, in VASP, 2 runs (9 to 19 atoms): 3,380 to 6,164 s each on 16 vCPUs (AMD EPYC).", "PBEsol relaxation of a film, in VASP, which ended unfinished (19 atoms): 5,719 s on 16 vCPUs (AMD EPYC).", "r²SCAN relaxation of a molecule, in VASP, 2 runs (2 atoms): 20 to 36 s each on 16 vCPUs (Intel Xeon).", "r²SCAN single point of a molecule, in VASP (2 atoms): 18 s on 16 vCPUs (AMD EPYC).", "PBEsol single point of a film, in VASP (9 atoms): 171 s on 16 vCPUs (Intel Xeon).", "PBEsol relaxation of a molecule, in VASP, 2 runs (2 atoms): 10 to 11 s each on 16 vCPUs (Intel Xeon).", "PBEsol single point of a molecule, in VASP (2 atoms): 6 s on 16 vCPUs (Intel Xeon).", "RPBE single point of a film, in VASP (9 atoms): 143 s on 16 vCPUs (AMD EPYC).", "RPBE relaxation of a molecule, in VASP, 2 runs (2 atoms): 8 to 14 s each on 16 vCPUs (AMD EPYC).", "RPBE single point of a molecule, in VASP (2 atoms): 9 s on 16 vCPUs (AMD EPYC)."]}